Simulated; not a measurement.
{"formula": "Ge2TeSe", "space_group": "Pmc2_1", "property": "band gap", "method": {"name": "HSE06, without phonons or spin–orbit coupling, but for the values that name the coupling", "program": "dft"}, "notes": ["HSE06's band edges were sought on its k-mesh, at points where the ground state's bands lie at or near their edges, and where its own levels pointed to a narrower gap. So a place that symmetry doesn't fix is usually taken from those bands, and is only rough.", "The change that spin–orbit coupling makes to the gap is from HSE06 made self-consistent with it.", "In our tests on 16 gaps under 4 eV, HSE06 with the coupling was 0.2 eV narrower than measured on average, and it can be 1 eV narrower in an ionic crystal.", "Coordinates of k are in the reciprocal axes of the conventional cell.", "The remaining notes are on the crystal's structure and ground state.", "The ground state's two gaps alone don't show whether spin–orbit coupling has inverted the bands."], "values": {"band_gap_eV": 0.47, "gap_type": "indirect", "valence_top_at": "near k = (0, 0.46, 0.25)", "conduction_bottom_at": "zone-boundary point k = (0.5, 0, 0)", "least_direct_gap_eV": 0.56, "least_direct_gap_at": "zone-boundary point k = (0.5, 0, 0)", "band_gap_with_spin_orbit_eV": 0.39, "least_direct_gap_with_spin_orbit_eV": 0.47}, "structure": {"cell": {"a": 4.072, "b": 4.213, "c": 11.829}, "sites": [["Ge", "2a", 0, 0.0604, 0], ["Ge", "2b", 0.5, 0.4622, 0.2355], ["Te", "2a", 0, 0.0589, 0.7636], ["Se", "2b", 0.5, 0.4644, 0.0196]], "relaxed_in": "r²SCAN+rVV10", "starting_structure": "a calculated one from the Alexandria database"}, "ground_state": {"method": "r²SCAN+rVV10", "program": "dft", "energy_above_hull_meV_per_atom": 66, "band_gap_eV": 0.32, "band_gap_with_spin_orbit_eV": 0.23, "magnetic_order": "none"}, "notes_on_the_results": {"on_the_method": {"known_error": "In our tests on 27 semiconductors to which it gave under 1 eV, HSE06 missed the measured gap by 0.2 eV on average."}}, "run_times": {"this_property": ["HSE06 single point with band energies, 2 runs (8 atoms): 31 s (50 k-points, bands at 13 k-points) and 48 s (96 k-points, bands at 9 k-points) on 16 vCPUs (AMD EPYC).", "HSE06+SOC single point with band energies, 3 runs (8 atoms, 50 k-points): from 2.2 min (bands at 4 k-points) to 4.9 min (bands at 7 k-points) on 16 vCPUs (AMD EPYC), summing to 10 min.", "Together these used 3.1 vCPU-hours."]}}